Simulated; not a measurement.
{"material": "amorphous Al₄₈La₃₄Hf₁₈ oxynitride with 48% N", "family": "amorphous high-κ oxides", "design": {"base": "Al", "second": "Hf", "second_percent": 18, "third": "La", "third_percent": 34, "fourth": null, "fourth_percent": 0, "nitrogen": 48}, "nominal_atomic_percent": {"Al": 21.03, "Hf": 7.89, "La": 14.9, "N": 26.97, "O": 29.22}, "method": "One cell of this glass, which learned potentials quenched from the melt and DFT then relaxed. One cell's values scatter about the glass's. Springs kept the hot anions from pairing. So fast a quench leaves more disorder than a real glass has, and the composition may really crystallise or unmix. VASP then calculated the cells in r²SCAN+rVV10 at one k-point, without spin. A cell counts as relaxed if no force is over 0.15 eV/Å. A learned potential proposes how the ions follow a strain or a field, and directions in which it slides are pinned. That can leave one cell's modulus a fifth too high. The moduli are Voigt's averages, an upper bound. Neighbours are counted within 1.32 times the cation's usual distance to its three nearest anions, and their means are over the cations. The mean bond length averages each kind of bond's median. The formation energy is from the elements' crystals and molecules, whose runs had their own cutoff and k-meshes, with no correction. The electrons' responses are plain r²SCAN's. The spectrum is of independent electrons on a finer mesh, with the empty bands raised by HSE06's shift. Tauc's line is fitted where α is 30,000 to 200,000 per cm, and no gap is given where it ends well below the cells' lowest transitions. The index is at 633 nm, from ε∞ in a finite field, with that spectrum's dispersion.", "check_against_measurements": {"summary": "Against measurements on dense films and bulk glasses of oxides and oxynitrides, this method's mean error, and its root-mean-square error in a change, were: density 1% low and 5% (45 cases); Young's modulus 18% low and 21% (29 cases); index 1% high and 3% (34 cases); dielectric constant κ 3% low and 37% (76 cases); Tauc gap 13% low and 23% (31 cases, and 1 with no value). Over amorphous materials of all sorts, they were 1% high and 2% for 50 bond lengths, and 1% high and 13% for 53 coordination numbers. No formation energy or thermal conductivity was compared.", "properties": {"density": {"bar": "met", "least_change_taken_as_resolved": "12%"}, "Young's modulus": {"bar": "missed, with an error in a change of 21% (23% among films), against a bar of 11% and 64% for predicting no change", "least_change_taken_as_resolved": "26%"}, "refractive index": {"bar": "missed, with an error in a change of 4.1% among films, against a bar of 3.5% and 19% for predicting no change", "least_change_taken_as_resolved": "7%"}, "dielectric constant κ": {"bar": "missed, with an error in a change of 37% (45% among films), against a bar of 15% and 90% for predicting no change", "least_change_taken_as_resolved": "57%"}, "Tauc gap": {"bar": "missed, with an error in a change of 23%, against a bar of 9% and 39% for predicting no change", "least_change_taken_as_resolved": "26%"}, "mean bond length": {"bar": "missed, with an error in a change of 2.7% among films, against a bar of 2% and 22% for predicting no change", "least_change_taken_as_resolved": "4%"}, "mean coordination number": {"bar": "missed, with an error in a change of 13% (15% among films), against a bar of 10% and 69% for predicting no change", "least_change_taken_as_resolved": "17%"}}}, "known_limit": "In the comparison with measurements, five of nine films with much La or Zr had a calculated κ of 1.6 to 1.8 times the measured one, though two of LaLuO₃ had a third too little. So a rise in κ that comes from adding either may not be real.", "atoms_in_the_cell": {"Al": 20, "Hf": 8, "La": 14, "N": 26, "O": 28}, "density_g_per_cm3": 5.923, "youngs_modulus_gpa": 142.077, "mean_coordination": 5.238, "mean_bond_length_angstrom": 2.21, "formation_energy_ev_per_atom": -2.521, "static_dielectric_constant": 19.769, "refractive_index": 2.211, "tauc_gap_ev": 3.235, "bulk_modulus_gpa": 118.158, "shear_modulus_gpa": 54.662, "electronic_dielectric_constant": 4.649, "hse06_gap_between_levels_at_gamma_ev": 3.262, "failures": [], "structure_from_the_learned_potential": {"cubic_cell_side_angstrom": 10.988, "positions_angstrom": {"Al": [[5.919, 6.211, 3.447], [6.83, 1.692, 6.119], [4.022, 1.867, 0.476], [3.069, 5.631, 2.365], [7.673, 4.405, 9.852], [2.318, 3.807, 9.628], [5.934, 8.763, 1.762], [3.646, 6.383, 5.367], [5.249, 10.169, 10.015], [3.403, 2.515, 3.344], [5.726, 4.6, 0.867], [10.421, 5.803, 9.862], [3.662, 9.141, 4.357], [1.769, 9.367, 7.966], [0.716, 7.289, 1.129], [7.398, 10.619, 8.564], [9.917, 8.222, 7.755], [4.938, 5.165, 8.165], [4.53, 8.191, 7.635], [6.414, 3.257, 3.738]], "Hf": [[2.145, 1.039, 9.149], [8.938, 2.15, 3.582], [7.4, 1.499, 0.662], [3.852, 6.934, 10.296], [3.505, 3.022, 6.456], [5.552, 0.404, 3.353], [6.203, 2.222, 8.869], [4.675, 10.888, 6.661]], "La": [[1.412, 0.314, 5.203], [1.585, 5.865, 7.568], [10.308, 10.212, 10.347], [0.609, 4.43, 4.285], [8.371, 5.139, 6.282], [8.591, 5.673, 2.156], [0.039, 2.696, 0.698], [9.039, 9.872, 2.607], [0.317, 7.84, 4.518], [7.01, 8.316, 5.362], [7.308, 7.41, 9.483], [9.29, 10.777, 6.185], [2.799, 9.835, 1.272], [10.207, 2.787, 8.086]], "N": [[7.774, 1.272, 7.699], [2.397, 2.431, 10.812], [5.066, 8.671, 0.102], [6.511, 0.026, 5.258], [7.726, 2.988, 5.118], [1.805, 6.265, 5.347], [2.168, 2.855, 7.997], [4.031, 4.963, 6.53], [6.729, 0.294, 10.139], [5.11, 1.851, 7.132], [7.069, 5.607, 0.05], [3.812, 1.138, 2.183], [9.973, 3.559, 2.583], [5.35, 6.903, 8.59], [5.638, 9.715, 8.162], [2.737, 10.869, 7.381], [6.317, 4.648, 2.63], [10.075, 0.535, 3.985], [6.528, 4.148, 8.393], [6.936, 7.622, 2.767], [0.328, 9.016, 6.811], [3.418, 5.184, 9.331], [5.61, 2.802, 0.083], [4.323, 8.182, 5.785], [8.851, 9.511, 8.644], [7.066, 1.805, 2.708]], "O": [[4.905, 2.538, 4.327], [4.626, 9.345, 2.877], [2.681, 3.966, 2.706], [9.77, 6.002, 4.252], [10.723, 4.477, 6.589], [8.511, 7.345, 7.074], [10.323, 6.36, 0.516], [0.577, 4.437, 9.826], [9.357, 0.77, 0.993], [1.432, 6.354, 2.437], [9.1, 8.966, 4.663], [9.031, 5.174, 9.02], [3.854, 10.889, 4.777], [3.887, 0.313, 10.355], [1.467, 10.048, 9.635], [2.331, 2.468, 4.829], [10.902, 1.228, 6.689], [4.216, 5.707, 0.986], [6.74, 10.388, 1.902], [0.017, 8.901, 1.465], [2.204, 7.671, 0.245], [4.131, 6.352, 3.63], [10.823, 7.196, 8.898], [8.399, 2.857, 10.423], [6.57, 6.096, 5.111], [2.9, 8.025, 8.394], [0.141, 1.316, 9.673], [2.047, 9.29, 3.676]]}}, "structure_relaxed_by_dft": {"cubic_cell_side_angstrom": 10.982, "positions_angstrom": {"Al": [[5.912, 6.218, 3.418], [6.863, 1.675, 6.118], [3.999, 1.853, 0.469], [3.058, 5.635, 2.363], [7.664, 4.418, 9.821], [2.345, 3.794, 9.602], [5.92, 8.791, 1.756], [3.669, 6.388, 5.358], [5.232, 10.165, 9.997], [3.376, 2.524, 3.337], [5.711, 4.589, 0.863], [10.427, 5.778, 9.847], [3.67, 9.157, 4.357], [1.761, 9.344, 7.987], [0.711, 7.279, 1.108], [7.4, 10.599, 8.57], [9.928, 8.203, 7.78], [4.948, 5.164, 8.146], [4.537, 8.194, 7.637], [6.403, 3.261, 3.748]], "Hf": [[2.12, 1.043, 9.118], [8.924, 2.121, 3.505], [7.348, 1.486, 0.67], [3.847, 6.932, 10.284], [3.551, 3.025, 6.418], [5.529, 0.415, 3.359], [6.245, 2.23, 8.882], [4.689, 10.873, 6.657]], "La": [[1.417, 0.331, 5.231], [1.592, 5.859, 7.56], [10.263, 10.266, 10.367], [0.591, 4.424, 4.306], [8.361, 5.129, 6.285], [8.6, 5.682, 2.191], [0.109, 2.764, 0.714], [9.016, 9.87, 2.625], [0.342, 7.842, 4.526], [7.01, 8.305, 5.35], [7.291, 7.42, 9.5], [9.297, 10.742, 6.198], [2.796, 9.813, 1.266], [10.149, 2.766, 8.105]], "N": [[7.808, 1.236, 7.689], [2.387, 2.426, 10.798], [5.03, 8.675, 0.112], [6.519, 0.004, 5.242], [7.745, 2.962, 5.092], [1.823, 6.238, 5.346], [2.23, 2.847, 7.972], [4.056, 4.962, 6.504], [6.723, 0.275, 10.135], [5.148, 1.843, 7.129], [7.058, 5.596, 0.049], [3.772, 1.132, 2.184], [9.95, 3.583, 2.582], [5.364, 6.898, 8.565], [5.655, 9.7, 8.161], [2.757, 10.825, 7.386], [6.31, 4.645, 2.621], [10.094, 0.554, 4.039], [6.535, 4.152, 8.364], [6.926, 7.651, 2.758], [0.339, 8.971, 6.806], [3.432, 5.181, 9.304], [5.582, 2.791, 0.076], [4.321, 8.193, 5.785], [8.86, 9.492, 8.672], [7.004, 1.813, 2.708]], "O": [[4.873, 2.562, 4.332], [4.636, 9.374, 2.885], [2.638, 3.968, 2.69], [9.77, 6.021, 4.264], [10.699, 4.441, 6.574], [8.524, 7.353, 7.06], [10.337, 6.291, 0.523], [0.594, 4.428, 9.775], [9.321, 0.883, 1.111], [1.433, 6.375, 2.433], [9.105, 8.948, 4.636], [9.038, 5.154, 9.006], [3.851, 10.901, 4.788], [3.871, 0.317, 10.323], [1.413, 10.055, 9.63], [2.314, 2.486, 4.828], [10.942, 1.133, 6.827], [4.193, 5.7, 0.978], [6.728, 10.418, 1.866], [10.963, 8.876, 1.455], [2.189, 7.662, 0.219], [4.129, 6.354, 3.616], [10.831, 7.184, 8.913], [8.279, 2.8, 10.284], [6.581, 6.091, 5.07], [2.92, 8.027, 8.421], [0.132, 1.36, 9.724], [2.057, 9.295, 3.672]]}}, "run_times": ["melt and quench on the learned potential PET-MAD-S 1.6 (with VASP's single points, to correct its pressure), 6 runs (96 to 98 atoms): 6,146 to 6,464 s each on 4 vCPUs (AMD EPYC).", "r²SCAN+rVV10 relaxation in VASP, 6 runs (96 to 98 atoms): 490 to 7,045 s each on 16 vCPUs (AMD EPYC, Intel Xeon).", "r²SCAN response to a field in VASP, 4 runs (96 to 98 atoms): 1,227 to 2,451 s each on 16 vCPUs (AMD EPYC, Intel Xeon).", "r²SCAN+rVV10 force constants in VASP, 4 runs (96 to 98 atoms): 745 to 885 s each on 16 vCPUs (AMD EPYC, Intel Xeon).", "r²SCAN+rVV10 elastic constants in VASP, 6 runs (96 to 98 atoms): 841 to 1,847 s each on 16 vCPUs (AMD EPYC, Intel Xeon).", "HSE06 levels in VASP, 4 runs (96 to 98 atoms): 215 to 323 s each on 16 vCPUs (AMD EPYC, Intel Xeon).", "r²SCAN optical spectrum in VASP, 4 runs (96 to 98 atoms): 524 to 1,201 s each on 16 vCPUs (AMD EPYC, Intel Xeon)."]}